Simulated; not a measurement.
{"formula": "MgHf2Ir2", "space_group": "P4/mbm", "property": "electric field gradients and quadrupole couplings", "method": {"name": "r²SCAN", "program": "dft", "known_error": "These runs use's own PAW data, which differ from the ground state's."}, "notes": ["The gradients are for atoms at rest. Vzz is the tensor's principal value of largest size. A coupling is the size of eQVzz/h, for the isotope's tabulated quadrupole moment Q (Stone, IAEA, INDC(NDS)-0833, 2021).", "Spin–orbit coupling is left out, which can move the gradients at and beside Hf and Ir. In our tests it moved some heavy elements' by next to nothing, and Bi's in Bi₂Se₃ by over half."], "caution": "Some of these results are doubtful; see the notes after them.", "values": {"sites": {"Mg": {"Vzz_1e21_V_per_m2": 3.01, "asymmetry": 0.0, "isotope": "25Mg", "quadrupole_coupling_size_MHz": 14.5, "highest_NQR_line_MHz": 4.34}, "Hf": {"Vzz_1e21_V_per_m2": 21.0, "asymmetry": 0.34, "isotope": "177Hf", "quadrupole_coupling_size_MHz": 1708, "highest_NQR_line_MHz": 362}, "Ir": {"Vzz_1e21_V_per_m2": 7.51, "asymmetry": 0.99, "isotope": "191Ir", "quadrupole_coupling_size_MHz": 148, "highest_NQR_line_MHz": 85.3}}}, "structure": {"cell": {"a": 7.741, "c": 3.111}, "sites": [["Mg", "2a", 0, 0, 0], ["Hf", "4h", 0.1544, 0.6544, 0.5], ["Ir", "4g", 0.3589, 0.8589, 0]], "relaxed_in": "r²SCAN", "starting_structure": "a calculated one from the Alexandria database"}, "ground_state": {"method": "r²SCAN", "program": "dft", "energy_above_hull_meV_per_atom": 56, "magnetic_order": "none"}, "notes_on_the_results": {"notes": ["At Ir, a coarser mesh of k-points changes the gradient by 6%.", "By Löwdin's projections in the DFT code, Ir's d orbitals hold 8.08 electrons, and dxy + dx²−y² − (dxz + dyz)/2 − dz² is +0.11, with z along the axis of Vzz. These counts move charge from anions to cations, so they compare only between sites with like neighbours, and to about 0.03 electron. A positive imbalance makes Vzz more positive, but uneven p orbitals, which aren't counted, often outweigh it.", "The gradient at Ir is less sure than the known error says.", "At Mg and Hf, a coarser mesh of k-points may change the gradient by up to a quarter, or by 0.04 × 10²¹ V/m² where it is small.", "Where the asymmetry is near 1, Vzz's sign and axis say little."]}, "run_times": {"this_property": ["r²SCAN single point with electric field gradients (10 atoms, 2,106 k-points): 2.4 min on 4 vCPUs (Intel Xeon).", "r²SCAN single point with electric field gradients on a coarser k-mesh as a check (10 atoms, 980 k-points): 87 s on 4 vCPUs (Intel Xeon).", "r²SCAN single point (10 atoms, 500 k-points): 64 s on 4 vCPUs (Intel Xeon).", "Together these used 20 vCPU-minutes."]}}